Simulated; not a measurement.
{"step": "AlH(Cp)* → AlH* + (Cp)*", "abbreviations": {"Cp": "cyclopentadienyl, C5H5"}, "face": "IrAl(110)", "about": "Part of a network of reactions for the thermal atomic layer deposition of IrAl on itself. The slab was cut from the crystal at rev-vdW-DF2's lattice (a = 3.006 Å), and is 6.5 Å thick, with its lowest 50% of atoms held and Al and Ir outermost. In rev-vdW-DF2 it had the lowest surface energy, by only 1 to 3%, of 8 endings of 5 low-index faces that aren't polar, each in its smallest cell, at chemical potentials midway between those of the film's equilibria with its two neighbouring solids. In rev-vdW-DF2's tests of this slab with Cl, CO and an adatom, a finer k-mesh than the energies' moved an energy of adsorption by up to 0.04 eV (2.2%), a wider cell (where the site was the same) by 0.02 eV (1.0%), and more held layers by 0.08 eV (4.1%), where the percentages are of those energies' mean size.", "method": "Plane-wave PAW DFT in our DFT code. rev-vdW-DF2 made the structures and vibrations, from starts that learned potentials proposed, and r²SCAN+rVV10, optB88-vdW and RPBE are single points on those structures. optB88-vdW is close kin to rev-vdW-DF2, so their agreement shows little, and RPBE has no dispersion, so it binds large fragments too weakly. A star marks what is adsorbed. Each fragment is alone in its cell on a clean face, where a film that grows is crowded and rough. Energies are electronic, with no zero-point energy unless they say so. The slab is Al32Ir32, with its lowest 32 atoms held, in a cell of 1.02 nm² by 22.5 Å, with a dipole correction. Its k-mesh is 2×2 shifted for structures and 3×3 for energies, which are extrapolated from a Gaussian smearing of 0.2 eV. Each energy had a search for lower electronic states. rev-vdW-DF2's also tested for a magnet, and the other methods have spin only where it found one. Wavenumbers are with the slab held still, so by the reduced mass the stretch of a bond to one of its atoms is too low, by up to about half where that atom is much the lighter. Reactants and products are each at their lowest found, and apart, from runs that aren't among those timed here. Atoms count as bonded within 1.22 times the sum of their covalent radii plus 0.1 Å, and hollows of different stacking aren't told apart.", "search": "The learned potential PET-MAD began 32 scans, and refined the lowest, which it also tried at 24 other places. Another learned potential climbed from 32 copies of the lowest tops. DFT tried 1 of the lowest paths, and a lower one may exist. Moves between sites and conformers are taken to be faster than the step. One calculator jumped between all these structures, which is the likely cause of any warning on its trajectory's energy.", "known_errors": ["Against 15 barriers of small molecules on Ru, Rh, Ir and NiAl, derived from measurements (three are those of functionals that match molecular beams, one of them RPBE), the mean absolute error was 0.41 eV (46% of the mean size) in rev-vdW-DF2, 0.50 (55%) in r²SCAN+rVV10, 0.35 (39%) in optB88-vdW and 0.16 (18%) in RPBE. On average rev-vdW-DF2 put the 7 from the gas 0.56 eV (77%) too low, the 5 splittings on the surface 0.29 eV (31%) too low and the 3 recombinations 0.28 eV (22%) too high. In rev-vdW-DF2, 29 differences between them of over 0.2 eV (0.87 on average) were 58% off, and 86% had the right sign. So rev-vdW-DF2 missed our pass mark (0.2 eV and 25%, with differences under 50% off and 85% right in sign). RPBE met it. Trends between faces are barely tested. No measured case had a halogen, a precursor or a large ligand, or was on Mo or a silicide.", "In all 26 whole reactions that were checked against tabulated enthalpies (of metal halides, carbonyls and RuO₄), all four methods put the way from the gaseous precursor to the film too far uphill, by a mean 1.6 to 1.9 eV a molecule (47% to 57% of the mean size). Their spread doesn't show this error, and how it's shared among the steps is unknown.", "A random 162 steps were searched again on PET-MAD alone, about three times as hard and from another seed. In rev-vdW-DF2 its top was over 0.1 eV lower (about 14% of a typical barrier) in 24, and that much higher in 11. Only 10 of the lower ones were converged saddles that lead to the products, and those were at most 0.5 eV lower.", "As a test of the program alone, VASP made r²SCAN+rVV10 single points on the same structures for 1099 steps of smaller fragments without spin. Its barriers differed from our DFT code's by a mean 0.004 eV (0.6% of their mean size), and by at most 0.03."], "outcome": "On the lowest proposed path DFT couldn't converge this step's saddle, so the barrier is only an estimate, which may be too high or too low. The top is no stationary point: DFT relaxed it with its reacting coordinates held where PET-MAD's path was highest, and with springs on any other bond within the adsorbate that was about to part. ", "reaction_energy_eV": {"rev-vdW-DF2": 0.19, "r²SCAN+rVV10": 0.32, "optB88-vdW": 0.1, "RPBE": 0.05, "range": "0.27 eV, 164% of their mean size (0.22 eV without RPBE)", "signs": "agree"}, "in_rev-vdW-DF2": {"apart": {"AlH(Cp)*": "Al to 2 Al and 2 Ir; C to 1 Ir (×4); C to 1 Al", "AlH*": "Al to 2 Al and 2 Ir", "(Cp)*": "C to 1 Ir (×3); C to 1 Al"}, "at_the_top": {"bonds_to_the_slab_Å": {"Al1–Ir(s)": [2.45, 2.46], "Al1–Al(s)": [2.84, 2.89], "C2–Al(s)": [2.09], "C4–Ir(s)": [2.32], "C8–Ir(s)": [2.29], "C10–Ir(s)": [2.29]}, "own_bonds_Å": {"C2–C4": 1.49, "C4–C6": 1.43, "C6–C8": 1.46, "C2–C10": 1.48, "C8–C10": 1.45, "Al1–H12": 1.6}, "bader_charge_e": 0.52, "bader_charges_e": {"Al1": 1.89, "C2": -0.44, "C4": -0.1, "C6": -0.13, "C8": -0.11, "C10": -0.12}, "work_function_eV": {"clean": 5.22, "with_it": 4.46}, "d_band_centre_of_the_bonded_atoms_when_clean_eV": -1.69, "largest_move_of_a_slab_atom_Å": 0.18, "wavenumbers_cm-1": "104i 123 142 157 187 190 281 317 342 423 460 539 557 705 725 758 771 825 876 898 922 946 984 1014 1041 1205 1231 1284 1328 1346 1832 3038 3052 3069 3081 3105"}}, "notes_on_the_results": {"doubts": ["AlH(Cp)* has a ring that lies on the slab, and holds its Al by only one carbon, so it's well on the way to splitting."]}, "run_times": ["a search for a fragment's poses with the learned potential PET-MAD (76 atoms): 1,025 s on 16 vCPUs (Intel Xeon).", "a search for a step's saddles with the learned potential PET-MAD (76 atoms): 698 s on 16 vCPUs (AMD EPYC).", "rev-vdW-DF2 search for a saddle and its ends in our DFT code, with the learned potential PET-MAD choosing the steps (76 atoms): 1,344 s on 16 vCPUs (AMD EPYC).", "rev-vdW-DF2 relaxation of a slab in our DFT code (64 atoms): 18 s on 16 vCPUs (AMD EPYC).", "rev-vdW-DF2 single point on a slab in our DFT code, with a search for lower electronic states, 3 runs (64 to 76 atoms): 18 to 382 s each on 16 vCPUs (AMD EPYC, Intel Xeon).", "r²SCAN+rVV10 single point on a slab in our DFT code, with a search for lower electronic states, 2 runs (64 to 76 atoms): 67 to 226 s each on 16 vCPUs (AMD EPYC, Intel Xeon).", "optB88-vdW single point on a slab in our DFT code, with a search for lower electronic states, 2 runs (64 to 76 atoms): 24 to 68 s each on 16 vCPUs (AMD EPYC).", "RPBE single point on a slab in our DFT code, with a search for lower electronic states, 2 runs (64 to 76 atoms): 18 to 81 s each on 16 vCPUs (AMD EPYC, Intel Xeon).", "searches for saddles and their ends with a learned potential, and not DFT (76 atoms): 24 s on one shared H100.", "rev-vdW-DF2 force constants of an adsorbate by finite differences in our DFT code, 2 runs (76 atoms): 330 to 358 s each on 16 vCPUs (AMD EPYC)."]}